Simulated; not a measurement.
{"subject": "Diffusion of one Nb adatom at an A step (with a square microfacet) of Rh(111)", "series": ["Adatoms at an A step (with a square microfacet) of Rh(111), in which the adatom changes", "Nb adatoms at an A step (with a square microfacet) of metals' close-packed faces, in which the substrate's metal changes"], "substrate": "The cell has Rh₈₀ and one adatom, in 10.69 × 11.02 Å at 90°, and is 24.1 Å high. It was cut from the fcc crystal (a = 3.780 Å in PBEsol), with close-packed rows along x, and its lowest 40 atoms are held. The slab is the vicinal (3 2 2) face, whose straight steps have no kinks and lie only four or five rows apart. The clean slab was relaxed in each semilocal method, also from one random shake, which found nothing lower by over 0.02 eV. No other reconstruction was tried, whatever the real face does.", "method": {"PBEsol": "Plane-wave PAW in the DFT code, with a cutoff of 420 eV (the middle of a smooth one), 3 × 3 k-points centred on Γ, Gaussian smearing of 0.15 eV extrapolated to zero, and a dipole correction. Sites and saddles were run without spin, unless a test of each found a lower magnetic state. Each site and saddle is converged to 0.03 eV/Å on DFT's own forces, and each saddle's DFT curvature along its path is negative or nearly zero, unless a doubt says otherwise. Forces had an SCF tolerance of 1e-6 eV an atom, which is looser than the default. Each energy had the default, and the program's search for lower electronic states. In a magnetic slab that search keeps the order of the slab's moments.", "r²SCAN+rVV10": "Converged in the same way at its own lattice constant (+0.2%), with a cutoff of 450 eV. Its points began at PBEsol's, and it had no search of its own for other sites or paths.", "RPBE": "Converged in the same way at its own lattice constant (+1.9%), with a cutoff of 420 eV. Its points began at PBEsol's, and it had no search of its own for other sites or paths.", "search": "The learned potential PET-MAD-S v1.6.0, corrected to this case's 38 PBEsol points, proposed the structures. From 18 unlike places it found 6 sites and traced 5 paths between sites, and 3 exchanges with one surface atom, of which DFT followed the lowest if it came within about 0.6 eV of the hops. Every energy here is DFT's, but which sites a saddle joins, and the stability of each point in other directions, rest on that corrected potential.", "left_out": "The energies have no zero-point or thermal part, and no spin–orbit coupling. The cell is neutral, and the surface has no defects but those named."}, "known_errors": ["Against 5 measured barriers along steps, r²SCAN+rVV10's median error is 35% (0.27 eV), and against 10 measured Ehrlich–Schwoebel barriers it is 0.15 eV (120% of their mean size), with 0.68 eV the worst. PBEsol's are 39% and 136%, and RPBE's 30% and 98%. Always guessing the median measured value would err by 18% and 0.05 eV (44%), so both miss our marks. It was noticed afterwards that one measured descent probably counts from a trap at the step's brink. Counted so, r²SCAN+rVV10's median error falls to 0.10 eV (85%), which still misses. Real steps have kinks, at which descent can be easier. On flat faces, mostly of metals, r²SCAN+rVV10's barriers have a median error of 26% against 87 measurements, which misses our mark of 20%.", "Against 26 measured adsorption energies of metal atoms, nearly all on metals, r²SCAN+rVV10's median error is 26% (0.53 eV; always guessing the measured median gives 15%), and it binds too strongly in 21. That misses our mark of 10%.", "A harder search from other starts, begun on another potential, was made for 7 random cases of this sort (1 slower one had not ended, and may do worse). It changed none of 27 barriers by over 0.03 eV, and 1 more had a value in only one of the searches. Rearranged structures are only met by chance, and it met one over 0.1 eV below the usual search's lowest in none of those cases.", "In 4 random cases at steps, one more layer with a finer k-mesh and more vacuum changed barriers by a mean of 0.02 eV (4% of their mean size) and at most 0.05 eV, and adsorption energies by a mean of 0.01 eV (1% or less of their mean size) and at most 0.01 eV. It changed one case's Ehrlich–Schwoebel barriers by more, from +0.09 to -0.06 eV by a hop, and from -0.07 to -0.16 by exchange. Wider terraces weren't tried. "], "meanings": "An adsorption energy is from the clean slab and the free atom, and is negative where the atom binds. The terrace's hop runs along the step, between the first and second rows behind the edge's own. A barrier for descending counts from the lowest site at the brink, or from the terrace's if the brink has none. An Ehrlich–Schwoebel barrier is the descent's saddle less that of the terrace's hop. In an exchange the adatom takes the place of an atom of the edge, and pushes it out to the step's foot. Exchange on the terrace and along the foot isn't covered, though on some (100) faces it is the terrace's easier move.", "doubts": ["Some of these results are doubtful; see the notes after them."], "energies_eV": {"barrier for hopping on the terrace": {"PBEsol": 0.396, "r²SCAN+rVV10": 0.381, "RPBE": 0.365}, "barrier for hopping along the step's foot": {"PBEsol": 0.648, "r²SCAN+rVV10": 0.623, "RPBE": 0.614}, "barrier for descending by a hop": {"PBEsol": 1.162, "r²SCAN+rVV10": 1.123, "RPBE": 1.065}, "Ehrlich–Schwoebel barrier, by a hop": {"PBEsol": 0.998, "r²SCAN+rVV10": 1.005, "RPBE": 0.914}, "barrier for descending by exchange": {"PBEsol": 0.309, "r²SCAN+rVV10": 0.272, "RPBE": 0.284}, "Ehrlich–Schwoebel barrier, by exchange": {"PBEsol": 0.145, "r²SCAN+rVV10": 0.154, "RPBE": 0.133}, "energy at the step's foot, from the terrace": {"PBEsol": -1.154, "r²SCAN+rVV10": -1.135, "RPBE": -0.971}, "adsorption energy at the step's foot": {"PBEsol": -8.856, "r²SCAN+rVV10": -8.021, "RPBE": -7.383}, "adsorption energy in the rearranged structure": {"PBEsol": -8.853}}, "agreement_between_methods": ["The barrier for hopping along the step's foot spans 0.034 eV among these 3 methods, or 5% of their mean size.", "The adsorption energy at the step's foot spans 1.473 eV among these 3 methods, or 18% of their mean size.", "Of descent by a hop and descent by exchange, descent by exchange is lower in PBEsol, r²SCAN+rVV10 and RPBE.", "They agree on the sign of each energy that more than one of them gives."], "rates_per_second": {"about": "At 25, 100, 250 and 400 °C, for crossing one copy of that saddle from the site that its barrier counts from, by transition-state theory with no tunnelling or recrossing. Every method takes PBEsol's prefactors, which treat the adatom alone, on a held slab, as a quantum harmonic oscillator. The prefactors haven't been checked against measurements, and an error of 0.1 eV in a barrier changes a rate 49-fold at 25 °C and 5.6-fold at 400 °C.", "hopping on the terrace": {"prefactor": "3.0e12, 3.0e12, 3.0e12, 3.0e12 (from vibrations of 3.7, 3.7 and 7.7 THz at the site, and 4.8 and 7.5 THz across the saddle)", "PBEsol": "6.0e5, 1.3e7, 4.5e8, 3.2e9", "r²SCAN+rVV10": "1.1e6, 2.1e7, 6.3e8, 4.1e9", "RPBE": "2.0e6, 3.5e7, 9.0e8, 5.5e9", "fastest_over_slowest": "3.3, 2.6, 2, 1.7"}, "hopping along the step's foot": {"prefactor": "3.5e12, 3.5e12, 3.5e12, 3.5e12 (from vibrations of 3.5, 3.6 and 6.5 THz at the site, and 3.5 and 7.0 THz across the saddle)", "PBEsol": "3.9e1, 6.2e3, 2.0e6, 4.9e7", "r²SCAN+rVV10": "1.0e2, 1.3e4, 3.5e6, 7.5e7", "RPBE": "1.5e2, 1.8e4, 4.2e6, 8.8e7", "fastest_over_slowest": "3.8, 2.9, 2.1, 1.8"}, "descending by a hop": {"prefactor": "2.5e12, 2.5e12, 2.5e12, 2.5e12 (from vibrations of 3.6, 3.8 and 7.5 THz at the site, and 5.5 and 7.4 THz across the saddle)", "PBEsol": "5.7e-8, 5.0e-4, 1.6e1, 5.0e3", "r²SCAN+rVV10": "2.6e-7, 1.7e-3, 3.8e1, 9.7e3", "RPBE": "2.5e-6, 1.0e-2, 1.4e2, 2.6e4", "fastest_over_slowest": "44, 20, 8.6, 5.3"}, "descending by exchange": {"prefactor": "3.0e12, 3.0e12, 3.0e12, 3.0e12 (assumed to be that for hopping on the terrace, so these rates may be tenfold off or more)", "PBEsol": "1.8e7, 2.0e8, 3.1e9, 1.4e10", "r²SCAN+rVV10": "7.5e7, 6.3e8, 7.1e9, 2.7e10", "RPBE": "4.7e7, 4.3e8, 5.4e9, 2.2e10", "fastest_over_slowest": "4.2, 3.2, 2.3, 1.9"}}, "sites_and_saddles_in_PBEsol": {"terrace site": {"nearest_neighbours_A": "3 Rh at 2.32", "distance_beyond_the_edge's_row_A": -2.99, "height_over_the_edge's_row_A": 1.76, "most_displaced_atom_of_the_slab": "Rh, by 0.14 Å", "adatom's_Bader_charge_e": 1.01, "adatom's_Hirshfeld_moment_muB": 0.0, "change_in_the_work_function_eV": -0.76, "atoms_around_the_adatom_A": "Nb 0.00 0.00 0.00; Rh 0.00 1.30 -1.92; Rh 1.43 -1.13 -1.44; Rh -1.43 -1.13 -1.44; Rh 0.00 -3.33 -1.12; Rh 2.69 1.18 -1.95; Rh -2.69 1.18 -1.95; Rh 0.00 -0.75 -3.79"}, "saddle on the terrace": {"energy_over_the_terrace_site_eV": 0.396, "nearest_neighbours_A": "1 Rh at 2.25, 1 Rh at 2.26, 1 Rh at 2.66", "distance_beyond_the_edge's_row_A": -3.43, "height_over_the_edge's_row_A": 1.76, "most_displaced_atom_of_the_slab": "Rh, by 0.20 Å", "adatom's_Bader_charge_e": 1.0, "adatom's_Hirshfeld_moment_muB": 0.0, "change_in_the_work_function_eV": -0.74, "adatom's_rough_share_of_the_motion_along_the_path": 0.91, "atoms_around_the_adatom_A": "Nb 0.00 0.00 0.00; Rh -0.63 -1.66 -1.38; Rh 0.86 0.90 -1.88; Rh -1.86 0.76 -1.74; Rh 2.11 -1.49 -1.36; Rh -3.26 -1.52 -1.43; Rh -0.54 3.07 -2.34; Rh 0.79 -1.18 -3.70; Rh 0.80 -3.78 -1.04; Rh 3.50 0.76 -1.89"}, "site at the brink": {"energy_over_the_terrace_site_eV": 0.232, "nearest_neighbours_A": "1 Rh at 2.31, 2 Rh at 2.32", "distance_beyond_the_edge's_row_A": -0.69, "height_over_the_edge's_row_A": 1.67, "most_displaced_atom_of_the_slab": "Rh, by 0.19 Å", "adatom's_Bader_charge_e": 0.96, "adatom's_Hirshfeld_moment_muB": 0.0, "change_in_the_work_function_eV": -0.75, "atoms_around_the_adatom_A": "Nb 0.00 0.00 0.00; Rh -0.01 1.33 -1.89; Rh 1.43 -1.15 -1.41; Rh -1.44 -1.14 -1.41; Rh 2.66 1.19 -1.88; Rh -2.67 1.19 -1.88; Rh 0.00 -0.78 -3.69"}, "saddle of the descent by a hop": {"energy_over_the_terrace_site_eV": 1.394, "nearest_neighbours_A": "2 Rh at 2.19", "distance_beyond_the_edge's_row_A": 0.8, "height_over_the_edge's_row_A": 1.5, "most_displaced_atom_of_the_slab": "Rh, by 0.17 Å", "adatom's_Bader_charge_e": 0.91, "adatom's_Hirshfeld_moment_muB": 0.0, "change_in_the_work_function_eV": -0.83, "adatom's_rough_share_of_the_motion_along_the_path": 0.92, "atoms_around_the_adatom_A": "Nb 0.00 0.00 0.00; Rh 1.48 0.45 -1.55; Rh -1.48 0.45 -1.55; Rh 0.00 2.69 -1.97; Rh -1.34 -1.54 -3.28; Rh 1.34 -1.54 -3.28; Rh 0.00 0.71 -3.81"}, "saddle of the descent by exchange": {"energy_over_the_terrace_site_eV": 0.541, "nearest_neighbours_A": "1 Rh at 2.24, 1 Rh at 2.31, 1 Rh at 2.54", "distance_beyond_the_edge's_row_A": -0.83, "height_over_the_edge's_row_A": 1.4, "most_displaced_atom_of_the_slab": "Rh, by 0.85 Å", "adatom's_Bader_charge_e": 1.03, "adatom's_Hirshfeld_moment_muB": 0.0, "change_in_the_work_function_eV": -0.64, "adatom's_rough_share_of_the_motion_along_the_path": 0.39, "atoms_around_the_adatom_A": "Nb 0.00 0.00 0.00; Rh -0.73 -1.84 -1.04; Rh 1.01 1.25 -1.65; Rh -1.70 1.13 -1.51; Rh 2.19 -1.09 -1.13; Rh -3.16 -1.07 -1.15; Rh 0.95 -0.85 -3.38; Rh -1.70 -0.85 -3.35; Rh -0.37 3.41 -2.06; Rh 3.64 1.14 -1.61; Rh -0.38 1.43 -3.87"}, "site at the step's foot": {"energy_over_the_terrace_site_eV": -1.154, "nearest_neighbours_A": "2 Rh at 2.43, 2 Rh at 2.53, 1 Rh at 2.63", "distance_beyond_the_edge's_row_A": 2.2, "height_over_the_edge's_row_A": -0.07, "most_displaced_atom_of_the_slab": "Rh, by 0.11 Å", "adatom's_Bader_charge_e": 1.14, "adatom's_Hirshfeld_moment_muB": 0.0, "change_in_the_work_function_eV": -0.38, "atoms_around_the_adatom_A": "Nb 0.00 0.00 0.00; Rh -1.38 0.13 -1.99; Rh 1.38 0.13 -1.99; Rh -1.35 2.12 -0.32; Rh 1.35 2.12 -0.32; Rh 0.00 -2.11 -1.56; Rh 0.00 2.41 -2.56; Rh -2.69 -2.13 -1.65; Rh 2.69 -2.13 -1.65"}, "saddle along the step's foot": {"energy_over_the_terrace_site_eV": -0.506, "nearest_neighbours_A": "1 Rh at 2.29, 1 Rh at 2.39, 1 Rh at 2.67, 1 Rh at 2.69", "distance_beyond_the_edge's_row_A": 2.75, "height_over_the_edge's_row_A": -0.27, "most_displaced_atom_of_the_slab": "Rh, by 0.19 Å", "adatom's_Bader_charge_e": 1.1, "adatom's_Hirshfeld_moment_muB": 0.0, "change_in_the_work_function_eV": -0.37, "adatom's_rough_share_of_the_motion_along_the_path": 0.92, "atoms_around_the_adatom_A": "Nb 0.00 0.00 0.00; Rh 0.38 0.81 -2.10; Rh -1.04 -1.57 -1.48; Rh 0.36 2.63 -0.25; Rh 1.69 -1.51 -1.45; Rh -2.30 0.71 -1.87; Rh -2.30 2.72 -0.25; Rh 3.06 0.72 -1.93; Rh 0.36 -3.83 -1.10; Rh -0.98 3.00 -2.48; Rh 0.37 -1.22 -3.84; Rh 3.04 2.73 -0.27"}, "rearranged structure": {"energy_over_the_terrace_site_eV": -1.151, "nearest_neighbours_A": "1 Rh at 2.50, 1 Rh at 2.56, 1 Rh at 2.59, 1 Rh at 2.60, 1 Rh at 2.68, 2 Rh at 2.72, 1 Rh at 2.75", "distance_beyond_the_edge's_row_A": 0.15, "height_over_the_edge's_row_A": 0.02, "most_displaced_atom_of_the_slab": "Rh, by 2.62 Å, with its neighbours 1 Nb at 2.50, 2 Rh at 2.55, 1 Rh at 2.61, 1 Rh at 2.72 Å", "adatom's_Bader_charge_e": 1.24, "adatom's_Hirshfeld_moment_muB": 0.0, "change_in_the_work_function_eV": -0.22, "atoms_around_the_adatom_A": "Nb 0.00 0.00 0.00; Rh 1.34 -2.06 0.44; Rh -0.02 -1.90 -1.72; Rh 1.32 0.38 -2.20; Rh -1.32 0.38 -2.21; Rh -2.67 0.14 -0.02; Rh 2.71 0.11 -0.01; Rh 1.33 2.33 -0.43; Rh -1.33 2.37 -0.44; Rh -2.68 -1.89 -1.70; Rh 2.70 -1.88 -1.71; Rh 0.00 2.67 -2.69"}}, "clean_surface": {"work_function_eV": {"PBEsol": 5.1, "r²SCAN+rVV10": 5.03, "RPBE": 4.79}, "largest_Hirshfeld_moment_of_an_atom_muB": {"PBEsol": 0.0, "r²SCAN+rVV10": 0.74, "RPBE": 0.0}}, "free_atom": {"moment_muB": {"PBEsol": 5.0, "r²SCAN+rVV10": 5.0, "RPBE": 5.0}, "has_fractional_occupations_in": ["PBEsol"]}, "notes_on_the_results": {"doubts": ["The clean slab is magnetic in r²SCAN+rVV10 (up to 0.74 μB on an atom), but not in PBEsol and RPBE. That magnetism may be an error of the functional, which its values then carry."]}, "run_times": ["r²SCAN+rVV10 relaxation of a bulk metal in the DFT code (1 atoms): 9 s on 8 vCPUs (AMD EPYC).", "r²SCAN+rVV10 relaxation of a clean slab (80 atoms): 2,381 s on 16 vCPUs (AMD EPYC).", "PBEsol relaxation of a bulk metal in the DFT code (1 atoms): 8 s on 8 vCPUs (AMD EPYC).", "PBEsol relaxation of a clean slab, 2 runs (80 atoms): 177 to 420 s each on 16 vCPUs (AMD EPYC).", "search for sites and paths on the learned potential PET-MAD-S v1.6.0 (81 atoms): 378 s on 8 vCPUs (AMD EPYC).", "PBEsol single points that steer the search in the DFT code, 7 runs (81 atoms): 14 to 18 s each on one H100.", "search for sites and paths on the learned potential PET-MAD-S v1.6.0, corrected to the DFT points so far, 4 runs (81 atoms): 261 to 367 s each on 8 vCPUs (AMD EPYC, Intel Xeon).", "PBEsol points that settle a minimum, and its search for lower states, in the DFT code, 5 runs (81 atoms): 30 to 46 s each on one H100.", "PBEsol points that settle a saddle, and its search for lower states, in the DFT code, 4 runs (81 atoms): 36 to 64 s each on one H100.", "PBEsol single point of a clean slab, with the search for lower states, in the DFT code (80 atoms): 501 s on 16 vCPUs (AMD EPYC).", "PBEsol states of a free atom in the DFT code (1 atoms): 28 s on 8 vCPUs (AMD EPYC).", "PBEsol single points for the adatom's vibrations in the DFT code, 6 runs (81 atoms): 23 to 36 s each on one H100.", "r²SCAN+rVV10 single point of a clean slab, with the search for lower states, in the DFT code (80 atoms): 631 s on 16 vCPUs (AMD EPYC).", "r²SCAN+rVV10 states of a free atom in the DFT code (1 atoms): 89 s on 8 vCPUs (AMD EPYC).", "r²SCAN+rVV10 points that settle a minimum, and its search for lower states, in the DFT code, 3 runs (81 atoms): 65 to 92 s each on one H100.", "r²SCAN+rVV10 points that settle a saddle, and its search for lower states, in the DFT code, 4 runs (81 atoms): 73 to 164 s each on one H100.", "RPBE relaxation of a bulk metal in the DFT code (1 atoms): 8 s on 8 vCPUs (AMD EPYC).", "RPBE relaxation of a clean slab, 2 runs (80 atoms): 194 to 525 s each on 16 vCPUs (AMD EPYC).", "RPBE single point of a clean slab, with the search for lower states, in the DFT code (80 atoms): 476 s on 16 vCPUs (AMD EPYC).", "RPBE states of a free atom in the DFT code (1 atoms): 17 s on 8 vCPUs (AMD EPYC).", "RPBE points that settle a minimum, and its search for lower states, in the DFT code, 3 runs (81 atoms): 38 to 55 s each on one H100.", "RPBE points that settle a saddle, and its search for lower states, in the DFT code, 4 runs (81 atoms): 41 to 94 s each on one H100."]}